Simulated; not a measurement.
{"title": "Zr dissolved in W₂C", "series": ["Guests in W₂C, on the W site", "Zr in conducting carbides, on a metal's site"], "method": "Plane-wave PAW DFT in our DFT code, in a neutral periodic cell of the ideal crystal, of fixed size, at 0 K, with no zero-point energy or spin–orbit coupling. The learned potential PET-OMat-S 1.0 proposed starting structures, and gives none of the values. r²SCAN relaxed them with quicker settings: a 2×2×2 k-mesh, a smearing of 0.2 eV, coarser grids, larger cores for a host's late metals, and plane waves that fade out around 390 eV. r²SCAN's energies are single points at those structures, on a 6×6×6 mesh (interpolated from a coarser one) with that cutoff at 390 eV and a search for lower electronic and magnetic states, and are extrapolated from a smearing of 0.1 eV to none. PBEsol, RPBE and optB86b-vdW gave single points on the coarse mesh, with spin only where r²SCAN has moments and with those structures stretched to each one's own lattice, and take r²SCAN's correction for the mesh. As a second code, VASP repeated r²SCAN's single points on the coarse mesh, at 600 eV and with its own PAW datasets, and takes the same correction. It's left out where its run seems to have lost the guest's moment, or didn't converge.", "definitions": "A solution energy is that of putting one guest atom in the crystal, and is positive where that costs energy. The guest comes from hexagonal close-packed Zr. A removed host atom goes to a reservoir at either of two limits. Each is where the host meets that pure element (body-centred cubic W; diamond) or, if that comes first, where the other element's vacancies cost nothing. Each method has its own limits, which are named as in r²SCAN. These are outer bounds, which ignore antisites, the host's other compounds and any that the guest would form. A relaxation volume is by how much the defect would swell the crystal at a fixed shape (which the bulk modulus also assumes), from the cell's pressure. The strain energy is roughly what that swelling would take off the solution energy, and hasn't been taken off. A route's highest saddle includes the making of any vacancy, and so is its activation energy in equilibrium, along its easiest direction. Routes and sites that aren't listed aren't compared, and may be lower.", "known_errors": "These solution energies haven't been checked against measurements. In compounds, activation energies were on average 51% off the measured ones, and 9 of 10 were too high. That misses our mark for the values. In tests, a final mesh 1.6 times as dense moved 9 solution energies by 0.03 eV on average (0.9% of their size, and 0.06 eV at most). Cells of twice the size moved 15 solution energies by 0.05 eV on average (1.4% of their size, and 0.19 eV at most). VASP in our DFT code's place moved 9 solution energies by 0.01 eV on average (0.3% of their size, and 0.03 eV at most).", "host": {"name": "W₂C", "structure": "ε-Fe₂N type, a hexagonal metal with half its octahedral holes filled", "space_group": "P-31m (162)", "r²SCAN lattice constants, Å": [5.226, 5.226, 4.745], "r²SCAN bulk modulus, GPa": 352, "supercell": "108 sites, at least 11.48 Å from their images", "formation energy, eV per atom": {"r²SCAN": -0.03, "PBEsol": -0.08, "RPBE": -0.05, "optB86b-vdW": -0.07, "r²SCAN in VASP": -0.02}, "r²SCAN mean Bader charges, e": {"W": 0.89, "C": -1.78}, "r²SCAN chemical potentials, in eV from the pure elements'": {"W-rich": {"W": 0.0, "C": -0.08}, "C-rich": {"W": -0.04, "C": 0.0}}}, "sites": {"on the W site": {"solution energy, eV": {"against pure W": {"r²SCAN": -1.37, "PBEsol": -1.22, "RPBE": -1.22, "optB86b-vdW": -1.28, "r²SCAN in VASP": -1.39}, "W-rich": {"r²SCAN": -1.37, "PBEsol": -1.24, "RPBE": -1.25, "optB86b-vdW": -1.3, "r²SCAN in VASP": -1.39}, "C-rich": {"r²SCAN": -1.41, "PBEsol": -1.34, "RPBE": -1.3, "optB86b-vdW": -1.38, "r²SCAN in VASP": -1.42}}, "agreement": "r²SCAN, PBEsol, RPBE and optB86b-vdW put its value against pure W from -1.37 to -1.22 eV, a spread of 11% of r²SCAN's value.", "in r²SCAN": {"guest's nearest atoms' distances, Å": {"C": [2.19, 2.2, 2.2]}, "guest's Bader charge, e": 1.64, "guest's Bader volume, Å³": 11.7, "guest's moment, μB": 0.0, "relaxation volume, Å³": 4.9, "those distances in the perfect crystal, Å": {"C": [2.1, 2.12, 2.12]}, "guest's distance from the site, Å": 0.04, "largest move of a host atom, Å": 0.1, "strain energy of the fixed cell, eV": 0.02, "atoms around the guest (x y z from it, Å)": "C -0.92 -1.59 1.19; C 1.79 -0.01 -1.28; C -0.90 1.55 -1.28; W 0.85 -1.55 2.35; W -1.76 -0.04 2.35; W 0.89 1.54 2.36; W 0.87 1.51 -2.44; W 2.64 1.50 -0.04; W -0.02 3.03 -0.04; W 0.91 -1.52 -2.48; W -1.77 0.03 -2.48; W -2.65 1.53 -0.07; W 2.65 -1.53 -0.07; W 0.01 -3.08 0.01; W -2.67 -1.53 0.01"}}}, "compared": {"W-rich": {"each route's highest saddle over the guest on its lowest site, eV": {"by W vacancies": {"r²SCAN": 4.44, "PBEsol": 5.01, "RPBE": 4.36, "optB86b-vdW": 4.69, "r²SCAN in VASP": 4.43}}}, "C-rich": {"each route's highest saddle over the guest on its lowest site, eV": {"by W vacancies": {"r²SCAN": 4.4, "PBEsol": 4.9, "RPBE": 4.31, "optB86b-vdW": 4.61, "r²SCAN in VASP": 4.4}}}}, "run_times": ["r²SCAN relaxation of the perfect supercell, in our DFT code (108 atoms): 67 s on 16 vCPUs (AMD EPYC).", "r²SCAN single points at the full cutoff, on the fine mesh with a search for lower electronic states, and on the coarse mesh, in our DFT code (108 atoms): 390 s on 32 vCPUs (AMD EPYC).", "single points in PBEsol, RPBE, optB86b-vdW, in our DFT code (108 atoms): 149 s on 8 vCPUs (AMD EPYC).", "relaxations of a reference crystal or molecule in each functional, in our DFT code, 8 runs (1 to 9 atoms): 4 to 70 s each on 8 vCPUs (AMD EPYC).", "a search for single sites' forms with the learned potential PET-OMat-S 1.0, which only proposes structures (108 atoms): 63 s on 4 vCPUs (AMD EPYC).", "r²SCAN relaxations of one site, in our DFT code (108 atoms): 96 s on 8 vCPUs (AMD EPYC 9755).", "r²SCAN single points at the full cutoff, on the fine mesh with a search for lower electronic states, and on the coarse mesh, in our DFT code (108 atoms): 38 s on one H100.", "single points in PBEsol, RPBE, optB86b-vdW, in our DFT code (108 atoms): 10 s on one H100."]}